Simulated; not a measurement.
{"film": "amorphous In–Ga oxide (In:Ga = 3:1)", "defect": "one H in an oxygen vacancy", "series": "Single H atoms in oxygen vacancies in amorphous In–Ga oxide (In:Ga = 3:1), from site to site", "method": "Plane-wave PAW DFT in our DFT code, at the one k-point (¼, ¼, ¼) and at the film's own fixed lattice. r²SCAN found the structures, with the middle of a smooth cutoff at 330 eV in the searches and then at 540 eV. HSE06, DD-PBE0 and HISS are single points at those structures, at 510 eV. DD-PBE0 has 1/ε∞ = 0.255 of exact exchange, by the film's calculated ε∞, and HISS is a double range-separated hybrid. An even number of electrons was relaxed without spin, and then tested for a lower magnetic state in r²SCAN, but in the hybrids only at saddles with a narrow gap. \"HSE06, relaxed\" is no single point, but has each structure converged again in HSE06. At each charge DFT relaxed starting structures about the site, and for a full shell that stayed there a learned potential proposed more. The lowest form at the site was taken, which needn't be the lowest in the cell. Where hops were searched, it then settled, step by step, into any lower minimum that it reaches with its electrons kept, either over less than 0.2 eV or, if that minimum is no hop away, by a way no higher than its lowest hop. Values are for the settled form unless they say otherwise. Only forms with the H on metal were searched, and a hydroxyl beside trapped electrons may lie lower. Further electrons count as the defect's if a metal within 4.2 Å of the H has a good share of them, so their trap may be a new bond beside it. Some starts at −1 moved metals or an O by 1 to 3 Å to make room for one, and how fast such a form arises is unknown. The learned potential followed up only the first round of those starts, and only where that gave a new or lower form. A formation energy has the Fermi level at the conduction edge, counts O from ½O₂ and H from ½H₂ at rest, and has Kumagai and Oba's correction for a charge's images. A level (q/q′) is the Fermi level at which those charges tie. Levels are counted from the same method's conduction edge in the perfect cell, with its atoms at rest, so a negative one is in the gap and a positive one in the band. That edge is at Γ, from a 2×2×2 mesh. Electrons that spread over more than a quarter of the atoms are the band's, and give no value. Atoms' shares and charges, lengths and harmonic wavenumbers are r²SCAN's. A free energy adds the ideal gas and three modes for each atom that comes or goes, and no other change in the film's vibrations or edges. To see whether the glass itself had relaxed, each full shell's form was undone, with any missing O put back in the best of up to 25 holes. A form one hop away wasn't, and may include such a gain. It's the end of one of the lowest few hops, and others may end lower. In, Ga and Zn count as bonded to O within 2.65, 2.35 and 2.5 Å, and to H within 2.45, 2.2 and 2.25. A bond to O is broken or made if it passes that by 0.15 Å on both sides. Coordinates are in Å from the O, the vacant site, the H or the middle of two H.", "film's_making": "The film is modelled by 8 cubic, periodic and stoichiometric cells of 180 atoms, with no surface and no hydrogen of their own. A learned potential cooled each from a melt, at 10 K/ps from 1,900 to 700 K, at no pressure. r²SCAN relaxed the cells to zero pressure, though a cube keeps a shear stress of about 1 GPa, and aged them: it put a vacancy (neutral, and +2) or a proton at each O, or a hydride beside each metal atom, relaxed, undid that and relaxed again, and kept any form that was over 0.04 eV lower with no O–O or metal–metal bond. A wider search can still find lower ones. A sputtered or ALD film isn't made so, and its structure may differ.", "known_errors": "At 34 sites r²SCAN's search was repeated with twice the effort and another seed. Of their 60 forms, 49 kept their energy within 0.05 eV. Seven came out lower, by up to 0.4 eV (about 30% of r²SCAN's gap), and four higher, by up to 0.75. Forms in five compositions were relaxed again in cells eight times as large, in r²SCAN at the lower cutoff and with no new search. Some bare vacancies then gave their electrons to the band, and fell by 0.4 to 1.5 eV (30% of r²SCAN's gap or more), so the small cell can hold forms that a film wouldn't. They were all three neutral ones whose filled level lay within 0.3 eV of the conduction edge, three of 13 from there to 0.7, and seven of nine at +1 within 0.6, but none of 13 deeper forms. With electrons kept at the defect, 39 levels moved by 0.05 eV (root mean square; 4% of that gap), and 81 formation energies by 0.06, but 20 others, in which more than five atoms move over 0.5 Å, by 0.18 (15%). At the same structures, 16 r²SCAN levels differed in VASP by 0.04 eV, and 40 formation energies by 0.07 (root mean squares; 3 and 5% of the gap). From each method's conduction edge, 29 levels lay on average 0.57 eV higher in r²SCAN than in the RPA with G₀W₀'s edge, and 0.40 higher in HSE06 (19 and 14% of G₀W₀'s gap). DD-PBE0's and HISS's differed from the RPA's by 2 and 5% of it (root mean squares), though their gaps are 17% wider. Those tests were made before starts that rearrange the film were added at −1. With about twice the starts, that form's energy then stayed within 0.05 eV at 11 of 16 sites, fell at two, by up to 0.7 eV (about half of r²SCAN's gap), and rose at three, by up to 0.5. In cells eight times as large, 20 forms with two electrons trapped beside one H were relaxed again too. Five of the nine whose filled level lay over r²SCAN's conduction edge or within 0.3 eV of it gave them to the band, but none of 11 deeper ones. With their electrons kept, their levels moved by 0.05 eV (root mean square; 3% of r²SCAN's gap). ", "lab_check": "We found no measured thermodynamic level or formation energy of this defect in an amorphous film, so those and their trends with composition are unchecked. In crystalline ZnO, r²SCAN makes H on an O site a shallow donor, as is observed. Five of hydrogen's harmonic wavenumbers in crystalline ZnO and In₂O₃ were 5.3% from measured ones in r²SCAN (root mean square, with the stretches' anharmonicity taken out), which just misses our bar of 5%. This defect's two were 8% low and 5% high. HSE06's gap of amorphous InGaZnO₄ is 21% under measured ones, and DD-PBE0's and HISS's are 8 to 9% over.", "cell": {"atoms": "In54 Ga18 O108", "side_Å": 13.26, "film's_density_g/cm³": 6.51}, "site": "cell 4, site 122 (In3Ga), an O that was chosen at random, apart from its cell's others", "that_O_in_the_perfect_film": {"its_metals_(and_how_many_O_each_has)": "Ga at 1.85 Å (4 O), In at 2.17 Å (6 O), In at 2.31 Å (5 O), In at 2.32 Å (6 O)", "Bader_charge_e": -1.32, "electron's_potential_energy_over_the_mean_at_O_eV": -0.51, "atoms_within_3.5_Å_xyz": "O 0.00 0.00 0.00; Ga 0.35 1.36 -1.21; In 0.96 0.14 1.94; In 1.17 -1.97 -0.26; In -2.15 -0.82 -0.31; O -0.86 -2.50 -0.38; O 2.66 -0.69 0.84; O 2.19 1.49 -1.35; O -2.68 1.30 0.09; O -0.21 0.89 -2.88; O -0.11 3.03 -0.62; O 0.46 -1.93 2.38; O -2.39 -0.87 1.89; O 1.75 2.10 1.69; O 2.19 -1.39 -1.96; Ga -2.34 1.13 2.06; O -0.68 0.65 3.24; Ga 3.37 0.59 -0.30"}, "cell's_gap_eV": {"r²SCAN": 1.29, "HSE06": 2.25, "DD-PBE0": 2.99, "HISS": 3.19, "HSE06, relaxed": 2.3}, "calculated_static_permittivity_in_the_correction": 15.0, "charges": [{"charge": "+1", "starting_structures": "28", "hydrogen_is": "H on metal", "hydrogen": [{"nearest_O_Å": 2.67, "its_metals": "Ga at 1.63 Å (3 O), In at 2.03 Å (5 O)", "Bader_charge_e": -0.46}], "from_the_chosen_site_Å": 0.36, "film's_change": {"furthest_move": "In by 1.34 Å", "move_over_0.5_Å": "1 In", "bonds_broken": "2 In–O", "bonds_made": "2 In–O"}, "atoms_within_3.5_Å_xyz": "H 0.00 0.00 0.00; Ga 0.31 1.06 -1.20; In 1.01 -0.36 1.72; O -0.82 -2.52 -0.33; In -2.40 -1.13 -0.49; O -2.60 0.98 -0.09; O 1.68 1.74 1.45; O 2.13 1.06 -1.56; O -0.36 0.49 -2.79; O -0.08 2.80 -0.80; O 2.73 -1.02 0.71; O -0.70 0.32 2.99; Ga -2.34 0.84 1.88; O -2.47 -1.21 1.71; O 0.45 -2.26 2.46; Ga 3.35 0.22 -0.47", "H's_wavenumbers_cm⁻¹": [1624, 930, 643], "formation_energy_eV": {"r²SCAN": 3.23, "HSE06": 3.18, "DD-PBE0": 3.51, "HISS": 3.86, "HSE06, relaxed": 3.22}, "of_which_the_images'_correction_in_r²SCAN_eV": 0.07, "a_lower_form_one_hop_away": {"hop": "from H on metal to a hydroxyl", "barrier_in_r²SCAN_eV": 1.09, "formation_energy_eV": {"r²SCAN": 2.63, "HSE06": 2.45, "DD-PBE0": 2.79, "HISS": 3.22, "HSE06, relaxed": 2.48}}, "to_add_for_a_free_energy_eV": {"for its H, against 0.05 bar of H₂": {"100 °C": 0.31, "250 °C": 0.43}, "note": "Those two gases can't be in equilibrium together. In H₂, water sets a far lower potential for O, which wasn't calculated."}}, {"charge": "0", "starting_structures": "5, of which 5 gave electrons to the conduction band", "no_form": "r²SCAN found none here, and the hybrids weren't tried."}, {"charge": "−1", "starting_structures": "74, of which 52 gave electrons to the conduction band, 1 went to another place or bonding and 2 trapped their charge elsewhere in the film", "hydrogen_is": "H on metal", "hydrogen": [{"nearest_O_Å": 2.544, "its_metals": "In at 1.78 Å (5 O), In at 2.36 Å (5 O)", "Bader_charge_e": -0.44}], "trapped_electrons": {"of_the_highest_filled_level": "In with 4 O has 17% (and gains 0.60 e), Ga with 3 O has 16% (and gains 0.51 e)", "closest_of_those_metals": "In–Ga at 2.74 Å, against 3.56 in the perfect film"}, "from_the_chosen_site_Å": 0.7, "film's_change": {"furthest_move": "O by 1.88 Å", "move_over_0.5_Å": "4 O, 1 In and 1 Ga", "bonds_broken": "5 In–O", "bonds_made": "3 In–O"}, "atoms_within_3.5_Å_xyz": "H 0.00 0.00 0.00; In 1.19 -0.15 1.31; In -1.89 -1.07 -0.91; O 0.62 -0.73 -2.36; O -2.42 1.01 -0.50; O -0.45 -2.56 -0.62; Ga -2.06 0.86 1.50; Ga 0.62 1.13 -2.37; O -2.12 -1.12 1.35; O -0.44 0.41 2.73; O 0.19 2.62 -1.30; O 2.09 1.83 1.03; In 1.56 -2.24 -1.19; O 2.86 -0.91 0.08; O 0.90 -2.12 2.30; O -1.38 2.66 1.44; O 2.47 1.31 -2.07", "H's_wavenumbers_cm⁻¹": [1599, 705, 660], "trapped_electrons'_Kohn–Sham_level_eV": {"r²SCAN": -0.33, "HSE06": -0.88, "DD-PBE0": -1.57, "HISS": -1.43, "HSE06, relaxed": -0.94}, "formation_energy_eV": {"r²SCAN": 5.54, "HSE06": 5.21, "DD-PBE0": 4.91, "HISS": 5.3, "HSE06, relaxed": 5.18}, "of_which_the_images'_correction_in_r²SCAN_eV": 0.07, "to_add_for_a_free_energy_eV": {"note": "Those two gases can't be in equilibrium together. In H₂, water sets a far lower potential for O, which wasn't calculated."}}], "level_(+1/−1)_from_the_conduction_edge_eV": {"r²SCAN": 1.15, "HSE06": 1.02, "DD-PBE0": 0.7, "HISS": 0.72, "HSE06, relaxed": 0.98}, "that_level_with_the_lower_forms_one_hop_away_eV": {"r²SCAN": 1.46, "HSE06": 1.38, "DD-PBE0": 1.06, "HISS": 1.04, "HSE06, relaxed": 1.35}, "stable_charge_at_the_conduction_edge,_before_any_hop": {"r²SCAN": "+1", "HSE06": "+1", "DD-PBE0": "+1", "HISS": "+1", "HSE06, relaxed": "+1"}, "those_methods_agree_on_it": true, "formation_energy_of_this_site's_vacancy_with_no_H,_before_any_settling_elsewhere,_by_charge_eV": {"+2": {"r²SCAN": 3.65, "HSE06": 3.67, "DD-PBE0": 4.34, "HISS": 4.8, "HSE06, relaxed": 3.74}, "0": {"r²SCAN": 3.93, "HSE06": 3.64, "DD-PBE0": 3.67, "HISS": 4.09, "HSE06, relaxed": 3.63}}, "energy_of_filling_it_from_H₂,_for_each_H,_with_electrons_at_the_conduction_edge_eV": {"from charge 0 to +1": {"r²SCAN": -0.7, "HSE06": -0.46, "DD-PBE0": -0.15, "HISS": -0.24, "HSE06, relaxed": -0.41}, "from charge +2 to +1": {"r²SCAN": -0.42, "HSE06": -0.5, "DD-PBE0": -0.83, "HISS": -0.94, "HSE06, relaxed": -0.52}}, "notes": ["At charge −1, a start in which the vacancy or its H went to another place or bonding lay 0.4 eV lower in the search."], "note_on_the_runs": "A run of rough relaxations has up to four, with the time of all and the steps of the longest.", "run_times": ["rough r²SCAN relaxations of a search, in our DFT code, 19 runs (180 atoms): 66 to 966 s each on 8 vCPUs (AMD EPYC).", "relaxations with a learned potential, and not DFT, 2 runs (180 atoms): 10 to 11 s each on one shared H100.", "rough r²SCAN relaxations of a search, in our DFT code, 28 runs (180 atoms): 228 to 3,569 s each on 4 vCPUs (AMD EPYC, Intel Xeon).", "r²SCAN relaxation and single point, in our DFT code, 2 runs (180 atoms): 162 to 296 s each on 8 vCPUs (AMD EPYC, Intel Xeon).", "single points in HSE06, DD-PBE0, HISS, with the search for lower states, in our DFT code, 2 runs (180 atoms): 39 to 41 s each on one H200.", "HSE06 relaxation and single point, in our DFT code, 2 runs (180 atoms): 21 to 24 s each on one H200.", "r²SCAN force constants by finite differences, in our DFT code, 3 runs (180 atoms): 191 to 205 s each on 8 vCPUs (AMD EPYC).", "single points in HSE06, DD-PBE0, HISS, with the search for lower states, in our DFT code (180 atoms): 64 s on one H100.", "HSE06 relaxation and single point, in our DFT code (180 atoms): 33 s on one H100.", "the molecule O₂ in each method, in our DFT code (2 atoms): 43 s on one H200.", "the molecule H₂ in each method, in our DFT code (2 atoms): 44 s on one H200.", "rough r²SCAN relaxations of a search, in our DFT code (180 atoms): 8 s on one H200.", "r²SCAN relaxation and single point, in our DFT code (180 atoms): 12 s on one H200.", "single points in r²SCAN, HSE06, DD-PBE0, HISS, with the search for lower states, in our DFT code (180 atoms): 150 s on one H200.", "single points in HSE06, with the search for lower states, in our DFT code (180 atoms): 41 s on one H200."]}